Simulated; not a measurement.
{"formula": "Eu2FeSbO6", "space_group": "C2/m", "property": "relaxed structure and formation energy", "method": {"name": "r²SCAN+U (U = 2.5 eV on Fe)", "program": "dft", "known_error": "On oxides and halides with a U in our tests, it missed measured formation enthalpies by 0.03 eV per atom and volumes by 1% on average. Its competing phases and elements may have used any of our builds. Put on one zero, their energies agreed within 0.13 meV per atom in nine of ten, but about one magnetic run in fifty ended in another state."}, "notes": ["A learned potential took the relaxation's first steps, and DFT finished it. No distortion of lower symmetry was looked for, except any that an order of spins or orbitals brings, so the crystal may be unstable against one.", "The values with spin–orbit coupling rest on a further run, with no atom moved and the spins started along c. All the others leave it out.", "The hull is built from a list of measured and predicted phases of these elements, in the same method. Most of those were relaxed by a learned potential and then loosely by DFT, which in a few left the potential's cell as it was.", "The energies of the metals with a U, and of O₂, F₂ and Cl₂, each have a shift that is fitted to measured formation enthalpies.", "A label such as O1 counts that element's sites, in the structure's order.", "r²SCAN can make the volume of a compound of divalent Eu 5% too small. It also binds trivalent Eu too weakly, by about 0.6 eV for each Eu atom beyond its usual error, in our test against measurement.", "r²SCAN+U can choose the wrong magnetic order, or give one to a crystal that really has none.", "With a U, an order of the d orbitals can distort a crystal far more than it really does."], "caution": "Some of these results are doubtful; see the notes after them.", "structure": {"cell": {"a": 9.638, "b": 5.621, "c": 5.728, "beta": 125.47}, "sites": [["Eu", "4i", 0.2497, 0, 0.7361], ["Fe", "2a", 0, 0, 0], ["Sb", "2d", 0, 0.5, 0.5], ["O", "4i", 0.2566, 0, 0.1628], ["O", "8j", 0.0545, 0.2553, 0.3175]], "relaxed_in": "r²SCAN+U (U = 2.5 eV on Fe)", "before_relaxation": {"source": "a calculated one from the Alexandria database", "space_group": "Fm-3m", "cell": {"a": 8.042}, "sites": [["Eu", "8c", 0.25, 0.25, 0.25], ["Fe", "4a", 0, 0, 0], ["Sb", "4b", 0.5, 0.5, 0.5], ["O", "24e", 0.2511, 0, 0]]}}, "values": {"formation_energy_eV_per_atom": -2.504, "energy_above_hull_meV_per_atom": 24, "band_gap_eV": 0.0, "states_at_fermi_level_per_eV_per_atom": 0.97, "unenhanced_sommerfeld_coefficient_mJ_per_K2_per_mol_of_atoms": 2.28, "density_g_per_cm3": 7.59, "volume_Å3_per_atom": 12.64, "magnetic_order": "ferrimagnetic", "kind_of_order_is_decided_in_this_method": false, "net_moment_μB_per_formula_unit": 9.0, "formation_energy_with_spin_orbit_eV_per_atom": -2.507, "band_gap_with_spin_orbit_eV": 0.0, "states_at_fermi_level_with_spin_orbit_per_eV_per_atom": 0.99, "dimensions_of_bonding": 3, "is_polar": false, "nearest_neighbours_Å": {"Sb–O": 1.97, "Fe–O": 2.08, "Eu–O": 2.41}, "neighbours": {"Eu": "11 O (5 at 2.41 to 2.49 and 6 at 2.88 to 3.20 Å) [1 more O at 3.32 Å]", "Fe": "6 O (2 at 2.08 and 4 at 2.13 Å) [FeO₆ octahedron, angles 85 to 95°]", "Sb": "6 O (4 at 1.97 and 2 at 1.99 Å) [SbO₆ octahedron]", "O1": "1 Sb at 1.99 Å, 1 Fe at 2.08 Å (Sb–O–Fe 149°) and 3 Eu (1 at 2.41 and 2 at 2.88 Å)", "O2": "1 Sb at 1.97 Å, 1 Fe at 2.13 Å (Sb–O–Fe 156°) and 4 Eu (2 at 2.47 to 2.49 and 2 at 3.11 to 3.20 Å)"}, "shortest_distances_of_other_pairs_Å": {"Eu–Sb": 3.38, "Eu–Fe": 3.43, "Eu–Eu": 3.9, "Fe–Sb": 3.93}, "lowest_mixture_of_other_formulas": [{"formula": "Eu5Sb3O14", "space_group": "R-3m", "share_of_atoms": 0.527, "formation_energy_eV_per_atom": -2.721, "structure_is_by_analogy": true}, {"formula": "Eu3Fe5O12", "space_group": "Ia-3d", "share_of_atoms": 0.31, "formation_energy_eV_per_atom": -2.333, "structure_is_from": "the Materials Project"}, {"formula": "Eu3Fe2O7", "space_group": "Cmc2_1", "share_of_atoms": 0.135, "formation_energy_eV_per_atom": -2.687, "structure_is_by_analogy": true}, {"formula": "Sb", "share_of_atoms": 0.028}], "energy_above_that_mixture_meV_per_atom": 15}, "notes_on_the_results": {"notes": ["The states at the Fermi level are averaged over about 0.1 eV. Its bands overlap so little that this average may be what gives it most of them, so they and the Sommerfeld coefficient are only rough.", "The crystal's relaxation began in space group Fm-3m with 10 atoms in the primitive cell, and didn't keep that symmetry.", "Through its 11 O, Eu shares faces with 4 Eu, 3 Fe and 3 Sb, edges with 2 Eu, 1 Fe and 1 Sb, and corners with 10 Eu. Through its 6 O, Fe shares faces with 6 Eu, edges with 2 Eu, and corners with 6 Sb. Through its 6 O, Sb shares faces with 6 Eu, edges with 2 Eu, and corners with 6 Fe.", "The formation energy is relative to distorted bcc Eu (antiferromagnetic in r²SCAN), Fe's fitted energy, rhombohedral Sb and O₂'s fitted energy.", "The crystal lies 24 meV per atom above another structure of this formula, one built by analogy in space group P2_1/c. That structure has a formation energy of −2.528 eV per atom and 12.7 Å³ per atom, and is listed with 20 atoms in its primitive cell. On its own mesh of k-points, that structure's gap is zero in r²SCAN+U (a full calculation may find another magnetic order, and a gap that differs by about 1 eV).", "The relaxed crystal is itself among the listed phases, one built by analogy with a form of Sr₂FeSbO₆.", "Its Eu has a moment of about 6 μB, which marks it as trivalent, or nearly so. The real trivalent ion has no moment in its ground state, since its orbital moment, which is left out here, cancels its spin. r²SCAN+U also puts its one empty majority-spin 4f level at or just above the Fermi level, which closes any real gap or makes it far too narrow.", "The magnetic order is undecided, since the lowest states are too close to rank with confidence.", "Occupations of the d shells' natural orbitals, out of 1 for each spin, with U = 2.5 eV on Fe: Fe, majority 1.00 × 2, 0.99 × 3 and minority 0.91, 0.13, 0.09, 0.04 × 2.", "The electrons with a U may settle in several states, and this is the lowest that a search found in this cell. The orbitals with a U have less symmetry than the starting structure, and the atoms were free to follow.", "It has no gap, as the valence and conduction bands overlap, by at least 0.14 eV. r²SCAN puts europium's filled 4f states too high, which often closes a gap, and then makes its magnetic order unreliable. In that functional the crystal's electrons nearly fill whole bands, so the real one may well be a semiconductor."]}, "run_times": {"relaxation_and_ground_state": ["The learned potential PET-OMat, first guess at the structure, which DFT may not use (10 atoms): 8 s on 4 vCPUs (Intel Xeon).", "r²SCAN+U single point, 5 runs (spin-polarised): from 18 s (10 atoms, 4×4×4 k-mesh) to 71 s (20 atoms, 108 k-points, light settings) on 4 vCPUs (Intel Xeon), summing to 3.0 min.", "r²SCAN+U single point, 3 runs (20 atoms, 108 k-points, spin-polarised, light settings): 22 to 32 s each on 16 vCPUs (Intel Xeon), summing to 82 s.", "r²SCAN+U search for the lowest filling of the orbitals, 4 runs (spin-polarised, light settings): from 49 s (20 atoms, 15 k-points) to 3.8 min (10 atoms, 3×3×3 k-mesh) on 4 vCPUs (Intel Xeon), summing to 11 min.", "r²SCAN+U relaxation (10 atoms, 7×7×7 k-mesh, spin-polarised, 7 steps): 62 s on 16 vCPUs (Intel Xeon).", "r²SCAN+U relaxation, 12 runs (spin-polarised): from 12 s (10 atoms, 7×7×7 k-mesh, 6 steps) to 8.0 min (20 atoms, 160 k-points, 6 steps) on 16 vCPUs, summing to 18 min.", "r²SCAN+U single point, 17 runs (spin-polarised): from 10 s (10 atoms, 75 k-points) to 53 s (10 atoms, 192 k-points, light settings) on 4 vCPUs (Intel Xeon), summing to 6.0 min.", "r²SCAN+U single point, 25 runs (spin-polarised): from 10 s (20 atoms, 108 k-points, light settings) to 4.0 min (20 atoms, 500 k-points) on 16 vCPUs, summing to 19 min.", "r²SCAN+U single point with band energies, 2 runs (10 atoms, 9×9×9 k-mesh, spin-polarised): 20 s (bands at 10 k-points) and 24 s (bands at 418 k-points) on 16 vCPUs.", "r²SCAN+U single point with density of states (10 atoms, 150 k-points, 1,200-point k-mesh for the density of states, spin-polarised): 31 s on 16 vCPUs (Intel Xeon).", "r²SCAN+U+SOC single point with density of states (10 atoms, 150 k-points, 1,200-point k-mesh for the density of states): 66 s on 16 vCPUs (Intel Xeon).", "Together these used 13 vCPU-hours."]}}